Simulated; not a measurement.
{"formula": "AmSe2Cl2", "space_group": "C2/m", "property": "magnetic ground state among collinear orders", "method": {"name": "r²SCAN+rVV10", "program": "dft", "known_error": "On compounds of Ce, Yb and the actinides in our tests, it told rightly whether a magnet has a net moment or is an antiferromagnet in 29 of 41, and gave moments to 30 of 43 that have no magnetic order."}, "notes": ["The moments are spins alone, and a site's is that within a sphere whose radius is about 0.4 of its atom's shortest bond.", "A label such as Se1 counts that element's sites, in the structure's order.", "The values with spin–orbit coupling rest on a further run, with no atom moved and the spins started along c. All the others leave it out.", "Nearly all the compounds of Am from which the hull is built are copies of like elements' compounds, so a missing competing phase is likelier than usual.", "A partly filled 5f shell has several states in r²SCAN, and a calculation can end in one that is up to 0.1 eV per atom above the lowest, with another gap and another ranking of the magnetic orders. In our tests against measurement, r²SCAN bound trivalent americium too weakly, by about 0.8 eV for each Am atom, and tetravalent by 0.4. So it can make americium divalent where it really isn't.", "The moments on americium are the spins alone, without the orbital moment. In trivalent americium, the usual kind, the orbital moment cancels the spin, so americium may really have no moment.", "r²SCAN+rVV10 can give a metal moments that are too large, or that the real one lacks, and can choose the wrong order."], "caution": "Some of these results are doubtful; see the notes after them.", "values": {"magnetic_order": "antiferromagnetic", "kind_of_order_is_decided_in_this_method": false, "net_moment_μB_per_formula_unit": 0.0, "site_moments_μB": {"Am": [5.85, -5.85], "Se1": [0.05, -0.05], "Se2": [0.05, -0.05], "Cl": [0.04, -0.04]}, "with_spin_orbit": {"sizes_of_spin_moments_μB": {"Am": 5.63}}, "without_it_on_the_same_k_points": {"sizes_of_spin_moments_μB": {"Am": 5.85}}, "list_of_orders": [{"order": "the ground state's order (spins opposed in none of the Am–Am pairs at 4.16 Å, none at 4.78 Å, all at 6.67 Å and all at 6.70 Å)", "energy_meV_per_magnetic_atom": -0.3}, {"order": "parallel spins", "energy_meV_per_magnetic_atom": 0}, {"order": "spins opposed in half of the Am–Am pairs at 4.16 Å, none at 4.78 Å, half at 6.67 Å and all at 6.70 Å", "energy_meV_per_magnetic_atom": 16.8}, {"order": "spins opposed in half of the Am–Am pairs at 4.16 Å, none at 4.78 Å, half at 6.67 Å and none at 6.70 Å", "energy_meV_per_magnetic_atom": 17.0}, {"order": "spins opposed in all of the Am–Am pairs at 4.16 Å, none at 4.78 Å, none at 6.67 Å and all at 6.70 Å", "energy_meV_per_magnetic_atom": 35}]}, "structure": {"cell": {"a": 7.005, "b": 14.041, "c": 6.7, "beta": 112.06}, "sites": [["Am", "4g", 0, 0.1702, 0], ["Se", "4i", 0.1095, 0, 0.3077], ["Se", "4i", 0.2938, 0, 0.0957], ["Cl", "8j", 0.2804, 0.2929, 0.2589]], "relaxed_in": "r²SCAN+rVV10", "starting_structure": "a guess, made by putting other elements into another crystal's structure, with its cell estimated from like compounds, by learned potentials and a fit to DFT's volumes"}, "ground_state": {"method": "r²SCAN+rVV10", "program": "dft", "energy_above_hull_meV_per_atom": 129}, "notes_on_the_results": {"notes": ["By their coarse meshes of k-points, the list's energies can be several meV off.", "The magnetic order is undecided, since the lowest states are too close to rank with confidence. One of them has a net moment of 6.0 μB per formula unit, and the values are for another. Spins are parallel out to 4.78 Å, and opposed in all of the Am–Am pairs at 6.67 Å and in all at 6.70 Å. The spins form alternating (001) layers, 6.2 Å apart.", "This is the lowest state found from 17 collinear starts. The list's distances and energies, per Am, are from rougher runs with fewer k-points, on the structure relaxed from parallel spins. With the full k-points, and relaxed only where that promised a gain, this state lies 0.4 meV per Am below parallel spins. Relaxing this order promised next to no gain, so its structure is the one to which the parallel start relaxed. The list leaves out further states, from +36 up.", "r²SCAN puts the filled 5f levels of americium too high and the empty ones too low, which can close a gap. Such salts are usually insulators, so the real crystal may well have a gap.", "Spin–orbit coupling takes the ground state's density of states at the Fermi level from 0.35 to 0.60 per eV per atom. So large a change may come from a sharp peak, and is then unreliable."]}}